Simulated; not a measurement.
{"material": "amorphous Hf₀.₇Nb₀.₃O₂.₁₅ on 4H-SiC", "family": "amorphous insulators on GaN and silicon carbide", "design": {"channel": "4H-SiC", "host": "Hf", "guest": "Nb", "share": 0.3, "nitrogen": 0}, "what": "one periodic stack of amorphous Hf₀.₇Nb₀.₃O₂.₁₅ and 4H-SiC(0001), with two interfaces", "formula": "Hf19Nb8C120H24O70Si120", "method": "Quenched from the melt with the learned potential PET-MAD, and partly relaxed in r²SCAN with the channel's inner planes held. The barriers use this stack's line-up, HSE06 edges for the channel, and dielectric-dependent PBE0 edges for the vibrating glass. The channel is two mirrored halves, whose backs are capped with hydrogen and face each other across a gap.", "check_against_measurements": {"summary": "Barriers for holes were compared with 18 photoemission values from three groups, mostly of simple oxides on GaN. A change of insulator within one group's values was 0.63 eV off, against 1.03 eV for predicting no change, but among the metal oxides alone it was hardly better than predicting no change. Barriers for electrons failed the same check (1.6 eV off, no better than no change), and oxynitrides, the interface's own dipole and the other properties are unchecked.", "properties": {"barrier for holes": {"bar": "missed, with an error in a change of 0.63 eV, where 0.5 was allowed and predicting no change gives 1.03", "least_change_taken_as_resolved": "0.65 eV"}}, "failed": {"barrier for electrons": "an error in a change of 1.63 eV, against a bar of 0.50 and 1.60 for predicting no change"}}, "known_limit": "Against 12 measured cases on GaN and SiC, ten of this method's conduction edges were within about 0.8 eV, as often high as low. MgO's was about 3 eV too low, and that of an oxide of Al and Ti 1.5 eV too high. So a change in the barrier for electrons between insulators was no better than predicting none.", "caveats": ["By our own rule, a cell is partly crystallised if its cations' strongest Bragg peak is over half a perfect crystal's. Glassy ones have 0.15 to 0.4 of it, and some lie between.", "The hybrid's gaps of these glasses can miss those of real films by about 2 eV either way. Silica's is 9.9 eV against a measured 8.9 (Afanas'ev and Stesmans, 2000), and MgO's barriers on GaN are 2.3 eV for holes and 0.1 for electrons, against a measured 1.2 and 2.8 (Supardan and colleagues, 2019)."], "against_photoemission": "This very pair wasn't compared. In the check's HfO₂ on 4H-SiC, the insulator's conduction edge over the channel's valence edge is 0.23 eV above one group's measured value, and the barrier for holes is 0.57 eV above one group's measured value. This design may miss by another amount.", "quench_ps": 13.8, "partly_crystallised": false, "strongest_bragg_peak_of_the_cations": 0.25, "barriers_ev": {"electrons": 0.28, "holes": 2.158}, "r2scan_gap_at_one_k_point_ev": 2.134, "largest_force_left_ev_angstrom": 0.069, "structure_from_learned_potential": {"lattice_angstrom": [[9.228, 5.328, 0.0], [-9.228, 5.328, 0.0], [0.0, 0.0, 43.744]], "sites_fractional": [["Si", 0.0023, 0.4955, 0.625], ["Si", 0.1692, 0.8298, 0.6252], ["Si", 0.0064, 0.999, 0.6271], ["Si", 0.1716, 0.3376, 0.6278], ["Si", 0.3402, 0.6669, 0.629], ["Si", 0.3382, 0.1664, 0.6268], ["Si", 0.504, 0.5, 0.6277], ["Si", 0.6718, 0.8334, 0.6264], ["Si", 0.5071, 0.0049, 0.6274], ["Si", 0.6705, 0.3327, 0.6267], ["Si", 0.8399, 0.6618, 0.6255], ["Si", 0.8407, 0.1685, 0.6271], ["C", 0.1715, 0.6645, 0.6127], ["C", 0.3362, 0.9989, 0.6123], ["C", 0.1709, 0.1684, 0.6135], ["C", 0.3384, 0.5011, 0.6129], ["C", 0.5038, 0.8346, 0.6134], ["C", 0.5031, 0.3331, 0.6126], ["C", 0.6718, 0.6652, 0.6126], ["C", 0.8397, 0.0007, 0.6127], ["C", 0.6733, 0.1682, 0.6122], ["C", 0.8365, 0.4962, 0.6109], ["C", 0.0035, 0.8323, 0.6118], ["C", 0.0053, 0.3324, 0.6114], ["Si", 0.168, 0.6662, 0.5692], ["Si", 0.334, 0.9999, 0.5691], ["Si", 0.1672, 0.1673, 0.5696], ["Si", 0.3341, 0.5003, 0.5696], ["Si", 0.5002, 0.8334, 0.5697], ["Si", 0.5003, 0.3333, 0.5693], ["Si", 0.6672, 0.6661, 0.5693], ["Si", 0.8345, 0.0003, 0.5693], ["Si", 0.668, 0.167, 0.5692], ["Si", 0.8334, 0.4989, 0.5684], ["Si", 0.0002, 0.8333, 0.5687], ["Si", 0.0008, 0.333, 0.5688], ["C", 0.1667, 0.5, 0.5546], ["C", 0.3333, 0.8333, 0.5546], ["C", 0.1667, 1.0, 0.5546], ["C", 0.3333, 0.3333, 0.5546], ["C", 0.5, 0.6667, 0.5546], ["C", 0.5, 0.1667, 0.5546], ["C", 0.6667, 0.5, 0.5546], ["C", 0.8333, 0.8333, 0.5546], ["C", 0.6667, 1.0, 0.5546], ["C", 0.8333, 0.3333, 0.5546], ["C", 0.0, 0.6667, 0.5546], ["C", 0.0, 0.1667, 0.5546], ["Si", 0.1667, 0.5, 0.5114], ["Si", 0.3333, 0.8333, 0.5114], ["Si", 0.1667, 1.0, 0.5114], ["Si", 0.3333, 0.3333, 0.5114], ["Si", 0.5, 0.6667, 0.5114], ["Si", 0.5, 0.1667, 0.5114], ["Si", 0.6667, 0.5, 0.5114], ["Si", 0.8333, 0.8333, 0.5114], ["Si", 0.6667, 1.0, 0.5114], ["Si", 0.8333, 0.3333, 0.5114], ["Si", 0.0, 0.6667, 0.5114], ["Si", 0.0, 0.1667, 0.5114], ["C", 0.1667, 0.6667, 0.4969], ["C", 0.3333, 0.0, 0.4969], ["C", 0.1667, 0.1667, 0.4969], ["C", 0.3333, 0.5, 0.4969], ["C", 0.5, 0.8333, 0.4969], ["C", 0.5, 0.3333, 0.4969], ["C", 0.6667, 0.6667, 0.4969], ["C", 0.8333, 0.0, 0.4969], ["C", 0.6667, 0.1667, 0.4969], ["C", 0.8333, 0.5, 0.4969], ["C", 0.0, 0.8333, 0.4969], ["C", 0.0, 0.3333, 0.4969], ["Si", 0.1667, 0.6667, 0.4538], ["Si", 0.3333, 0.0, 0.4538], ["Si", 0.1667, 0.1667, 0.4538], ["Si", 0.3333, 0.5, 0.4538], ["Si", 0.5, 0.8333, 0.4538], ["Si", 0.5, 0.3333, 0.4538], ["Si", 0.6667, 0.6667, 0.4538], ["Si", 0.8333, 0.0, 0.4538], ["Si", 0.6667, 0.1667, 0.4538], ["Si", 0.8333, 0.5, 0.4538], ["Si", 0.0, 0.8333, 0.4538], ["Si", 0.0, 0.3333, 0.4538], ["C", 1.0, 0.5, 0.4395], ["C", 0.1667, 0.8333, 0.4395], ["C", 0.0, 0.0, 0.4395], ["C", 0.1667, 0.3333, 0.4395], ["C", 0.3333, 0.6667, 0.4395], ["C", 0.3333, 0.1667, 0.4395], ["C", 0.5, 0.5, 0.4395], ["C", 0.6667, 0.8333, 0.4395], ["C", 0.5, 1.0, 0.4395], ["C", 0.6667, 0.3333, 0.4395], ["C", 0.8333, 0.6667, 0.4395], ["C", 0.8333, 0.1667, 0.4395], ["Si", 1.0, 0.5, 0.3962], ["Si", 0.1667, 0.8333, 0.3962], ["Si", 0.0, 0.0, 0.3962], ["Si", 0.1667, 0.3333, 0.3962], ["Si", 0.3333, 0.6667, 0.3962], ["Si", 0.3333, 0.1667, 0.3962], ["Si", 0.5, 0.5, 0.3962], ["Si", 0.6667, 0.8333, 0.3962], ["Si", 0.5, 1.0, 0.3962], ["Si", 0.6667, 0.3333, 0.3962], ["Si", 0.8333, 0.6667, 0.3962], ["Si", 0.8333, 0.1667, 0.3962], ["C", 0.1667, 0.6667, 0.3818], ["C", 0.3333, 0.0, 0.3818], ["C", 0.1667, 0.1667, 0.3818], ["C", 0.3333, 0.5, 0.3818], ["C", 0.5, 0.8333, 0.3818], ["C", 0.5, 0.3333, 0.3818], ["C", 0.6667, 0.6667, 0.3818], ["C", 0.8333, 0.0, 0.3818], ["C", 0.6667, 0.1667, 0.3818], ["C", 0.8333, 0.5, 0.3818], ["C", 0.0, 0.8333, 0.3818], ["C", 0.0, 0.3333, 0.3818], ["H", 0.1667, 0.6667, 0.3574], ["H", 0.3333, 0.0, 0.3574], ["H", 0.1667, 0.1667, 0.3574], ["H", 0.3333, 0.5, 0.3574], ["H", 0.5, 0.8333, 0.3574], ["H", 0.5, 0.3333, 0.3574], ["H", 0.6667, 0.6667, 0.3574], ["H", 0.8333, 0.0, 0.3574], ["H", 0.6667, 0.1667, 0.3574], ["H", 0.8333, 0.5, 0.3574], ["H", 0.0, 0.8333, 0.3574], ["H", 0.0, 0.3333, 0.3574], ["Si", 0.0001, 0.5017, 0.0006], ["Si", 0.1659, 0.8351, 0.0], ["Si", 0.9993, 0.0011, 0.9997], ["Si", 0.164, 0.3361, 0.9989], ["Si", 0.3305, 0.6683, 0.9998], ["Si", 0.3321, 0.1659, 0.9994], ["Si", 0.5005, 0.5065, 0.9991], ["Si", 0.6656, 0.836, 0.0001], ["Si", 0.4995, 0.0037, 0.9995], ["Si", 0.6668, 0.3378, 0.9998], ["Si", 0.8323, 0.6694, 0.9996], ["Si", 0.8329, 0.1683, 0.9998], ["C", 0.1658, 0.6689, 0.0143], ["C", 0.3325, 0.0014, 0.0145], ["C", 0.1665, 0.169, 0.0131], ["C", 0.3319, 0.5017, 0.0136], ["C", 0.4978, 0.8355, 0.0138], ["C", 0.4982, 0.3359, 0.0131], ["C", 0.6663, 0.6694, 0.0146], ["C", 0.8336, 0.0015, 0.0141], ["C", 0.6667, 0.1703, 0.0138], ["C", 0.8332, 0.5023, 0.0139], ["C", 0.9992, 0.8353, 0.014], ["C", 0.999, 0.3349, 0.0146], ["Si", 0.1668, 0.6672, 0.0576], ["Si", 0.3333, 0.0003, 0.0575], ["Si", 0.1667, 0.1672, 0.0571], ["Si", 0.3331, 0.5002, 0.0572], ["Si", 0.4993, 0.8336, 0.0573], ["Si", 0.4995, 0.3337, 0.0571], ["Si", 0.6665, 0.6671, 0.0575], ["Si", 0.8336, 0.0001, 0.0574], ["Si", 0.6668, 0.1675, 0.0573], ["Si", 0.8332, 0.5001, 0.0574], ["Si", 0.9997, 0.8338, 0.0574], ["Si", 0.9999, 0.3335, 0.0575], ["C", 0.1667, 0.5, 0.0718], ["C", 0.3333, 0.8333, 0.0718], ["C", 0.1667, 1.0, 0.0718], ["C", 0.3333, 0.3333, 0.0718], ["C", 0.5, 0.6667, 0.0718], ["C", 0.5, 0.1667, 0.0718], ["C", 0.6667, 0.5, 0.0718], ["C", 0.8333, 0.8333, 0.0718], ["C", 0.6667, 1.0, 0.0718], ["C", 0.8333, 0.3333, 0.0718], ["C", 0.0, 0.6667, 0.0718], ["C", 0.0, 0.1667, 0.0718], ["Si", 0.1667, 0.5, 0.1151], ["Si", 0.3333, 0.8333, 0.1151], ["Si", 0.1667, 1.0, 0.1151], ["Si", 0.3333, 0.3333, 0.1151], ["Si", 0.5, 0.6667, 0.1151], ["Si", 0.5, 0.1667, 0.1151], ["Si", 0.6667, 0.5, 0.1151], ["Si", 0.8333, 0.8333, 0.1151], ["Si", 0.6667, 1.0, 0.1151], ["Si", 0.8333, 0.3333, 0.1151], ["Si", 0.0, 0.6667, 0.1151], ["Si", 0.0, 0.1667, 0.1151], ["C", 0.1667, 0.6667, 0.1295], ["C", 0.3333, 0.0, 0.1295], ["C", 0.1667, 0.1667, 0.1295], ["C", 0.3333, 0.5, 0.1295], ["C", 0.5, 0.8333, 0.1295], ["C", 0.5, 0.3333, 0.1295], ["C", 0.6667, 0.6667, 0.1295], ["C", 0.8333, 0.0, 0.1295], ["C", 0.6667, 0.1667, 0.1295], ["C", 0.8333, 0.5, 0.1295], ["C", 0.0, 0.8333, 0.1295], ["C", 0.0, 0.3333, 0.1295], ["Si", 0.1667, 0.6667, 0.1727], ["Si", 0.3333, 0.0, 0.1727], ["Si", 0.1667, 0.1667, 0.1727], ["Si", 0.3333, 0.5, 0.1727], ["Si", 0.5, 0.8333, 0.1727], ["Si", 0.5, 0.3333, 0.1727], ["Si", 0.6667, 0.6667, 0.1727], ["Si", 0.8333, 0.0, 0.1727], ["Si", 0.6667, 0.1667, 0.1727], ["Si", 0.8333, 0.5, 0.1727], ["Si", 0.0, 0.8333, 0.1727], ["Si", 0.0, 0.3333, 0.1727], ["C", 1.0, 0.5, 0.1869], ["C", 0.1667, 0.8333, 0.1869], ["C", 0.0, 0.0, 0.1869], ["C", 0.1667, 0.3333, 0.1869], ["C", 0.3333, 0.6667, 0.1869], ["C", 0.3333, 0.1667, 0.1869], ["C", 0.5, 0.5, 0.1869], ["C", 0.6667, 0.8333, 0.1869], ["C", 0.5, 1.0, 0.1869], ["C", 0.6667, 0.3333, 0.1869], ["C", 0.8333, 0.6667, 0.1869], ["C", 0.8333, 0.1667, 0.1869], ["Si", 1.0, 0.5, 0.2302], ["Si", 0.1667, 0.8333, 0.2302], ["Si", 0.0, 0.0, 0.2302], ["Si", 0.1667, 0.3333, 0.2302], ["Si", 0.3333, 0.6667, 0.2302], ["Si", 0.3333, 0.1667, 0.2302], ["Si", 0.5, 0.5, 0.2302], ["Si", 0.6667, 0.8333, 0.2302], ["Si", 0.5, 1.0, 0.2302], ["Si", 0.6667, 0.3333, 0.2302], ["Si", 0.8333, 0.6667, 0.2302], ["Si", 0.8333, 0.1667, 0.2302], ["C", 0.1667, 0.6667, 0.2447], ["C", 0.3333, 0.0, 0.2447], ["C", 0.1667, 0.1667, 0.2447], ["C", 0.3333, 0.5, 0.2447], ["C", 0.5, 0.8333, 0.2447], ["C", 0.5, 0.3333, 0.2447], ["C", 0.6667, 0.6667, 0.2447], ["C", 0.8333, 0.0, 0.2447], ["C", 0.6667, 0.1667, 0.2447], ["C", 0.8333, 0.5, 0.2447], ["C", 0.0, 0.8333, 0.2447], ["C", 0.0, 0.3333, 0.2447], ["H", 0.1667, 0.6667, 0.2691], ["H", 0.3333, 0.0, 0.2691], ["H", 0.1667, 0.1667, 0.2691], ["H", 0.3333, 0.5, 0.2691], ["H", 0.5, 0.8333, 0.2691], ["H", 0.5, 0.3333, 0.2691], ["H", 0.6667, 0.6667, 0.2691], ["H", 0.8333, 0.0, 0.2691], ["H", 0.6667, 0.1667, 0.2691], ["H", 0.8333, 0.5, 0.2691], ["H", 0.0, 0.8333, 0.2691], ["H", 0.0, 0.3333, 0.2691], ["Hf", 0.6799, 0.5351, 0.9318], ["Hf", 0.6768, 0.5348, 0.6962], ["O", 0.6986, 0.6748, 0.782], ["O", 0.6063, 0.9195, 0.7818], ["O", 0.6372, 0.1547, 0.903], ["O", 0.0461, 0.8551, 0.7842], ["O", 0.8513, 0.6388, 0.6623], ["Hf", 0.5819, 0.7379, 0.757], ["O", 0.6553, 0.8353, 0.9631], ["O", 0.9555, 0.3195, 0.7437], ["O", 0.8201, 0.5287, 0.9018], ["O", 0.502, 0.0215, 0.9624], ["O", 0.0313, 0.3407, 0.9106], ["O", 0.9519, 0.1192, 0.7154], ["O", 0.7227, 0.1987, 0.7876], ["O", 0.6646, 0.3374, 0.6641], ["O", 0.7002, 0.9081, 0.7302], ["O", 0.1355, 0.4115, 0.7971], ["Nb", 0.1216, 0.1933, 0.7511], ["Hf", 0.8226, 0.9771, 0.8568], ["O", 0.3436, 0.027, 0.9013], ["Hf", 0.8006, 0.3592, 0.8221], ["Hf", 0.1534, 0.2624, 0.8225], ["O", 0.8481, 0.0112, 0.9007], ["O", 0.9555, 0.1036, 0.7758], ["Hf", 0.1982, 0.9913, 0.6918], ["O", 0.3226, 0.6588, 0.9617], ["Hf", 0.1579, 0.9803, 0.9336], ["O", 0.1178, 0.5449, 0.7132], ["O", 0.209, 0.3546, 0.7225], ["O", 0.4838, 0.8454, 0.903], ["O", 0.849, 0.8291, 0.8372], ["O", 0.1708, 0.3531, 0.6655], ["Nb", 0.1913, 0.9343, 0.862], ["Nb", 0.9629, 0.585, 0.8734], ["O", 0.8326, 0.7507, 0.7104], ["O", 0.9203, 0.5149, 0.7884], ["O", 0.3231, 0.5272, 0.9137], ["Hf", 0.5089, 0.7115, 0.9328], ["Hf", 0.3576, 0.5505, 0.7028], ["O", 0.3311, 0.1503, 0.961], ["O", 0.5546, 0.3359, 0.7152], ["Hf", 0.8632, 0.7017, 0.8069], ["O", 0.9988, 0.4855, 0.6627], ["Hf", 0.7851, 0.1057, 0.7538], ["O", 0.0605, 0.8634, 0.8963], ["O", 0.2944, 0.3636, 0.8553], ["O", 0.0667, 0.7488, 0.8437], ["Nb", 0.1411, 0.509, 0.9321], ["Nb", 0.553, 0.1753, 0.6976], ["Hf", 0.0816, 0.509, 0.7663], ["O", 0.1194, 0.6254, 0.9013], ["Nb", 0.2065, 0.896, 0.7615], ["O", 0.1632, 0.8428, 0.9626], ["Hf", 0.9683, 0.1507, 0.9323], ["O", 0.1627, 0.1639, 0.9126], ["O", 0.5547, 0.6006, 0.7195], ["O", 0.3775, 0.0223, 0.7829], ["O", 0.8386, 0.1632, 0.9628], ["O", 0.5089, 0.5054, 0.6653], ["O", 0.1175, 0.8011, 0.7197], ["O", 0.8605, 0.1794, 0.6642], ["O", 0.1506, 0.0482, 0.7336], ["O", 0.2059, 0.7305, 0.7704], ["O", 0.6575, 0.3452, 0.9614], ["O", 0.0105, 0.0082, 0.961], ["Hf", 0.0076, 0.3179, 0.6957], ["O", 0.3353, 0.1532, 0.6644], ["O", 0.0144, 0.5062, 0.9629], ["O", 0.3747, 0.6464, 0.7432], ["O", 0.518, 0.033, 0.6638], ["O", 0.0178, 0.9901, 0.6654], ["O", 0.1543, 0.8188, 0.6632], ["O", 0.1493, 0.3372, 0.9614], ["O", 0.6921, 0.1624, 0.7193], ["O", 0.5117, 0.5265, 0.9615], ["Hf", 0.5139, 0.1759, 0.9349], ["Nb", 0.0124, 0.6321, 0.6942], ["O", 0.6827, 0.8363, 0.6632], ["O", 0.6266, 0.959, 0.8477], ["O", 0.3697, 0.9415, 0.8461], ["Nb", 0.5197, 0.9986, 0.8788], ["Hf", 0.8303, 0.9164, 0.6952], ["Hf", 0.3247, 0.3523, 0.8984], ["O", 0.9555, 0.1613, 0.8392], ["O", 0.9482, 0.422, 0.8555], ["O", 0.5002, 0.3439, 0.9118], ["O", 0.7929, 0.5328, 0.8378], ["Hf", 0.5389, 0.0326, 0.8079], ["O", 0.3751, 0.0304, 0.7162], ["O", 0.614, 0.196, 0.8395], ["O", 0.6255, 0.6554, 0.9079], ["O", 0.1713, 0.0695, 0.8427], ["O", 0.2448, 0.2331, 0.7839], ["O", 0.8512, 0.5152, 0.7148], ["O", 0.3472, 0.6619, 0.6663], ["O", 0.8248, 0.6631, 0.9626]]}, "structure_after_r2scan": {"lattice_angstrom": [[9.228, 5.328, 0.0], [-9.228, 5.328, 0.0], [0.0, 0.0, 43.744]], "sites_fractional": [["Si", 0.9979, 0.4935, 0.6248], ["Si", 0.1648, 0.8273, 0.6252], ["Si", 0.0008, 0.9958, 0.6272], ["Si", 0.1669, 0.3354, 0.6272], ["Si", 0.3353, 0.6644, 0.6287], ["Si", 0.3335, 0.1636, 0.6269], ["Si", 0.4984, 0.497, 0.6273], ["Si", 0.667, 0.8305, 0.6261], ["Si", 0.503, 0.0027, 0.6274], ["Si", 0.6657, 0.3306, 0.6267], ["Si", 0.8351, 0.6598, 0.6256], ["Si", 0.8364, 0.1664, 0.6265], ["C", 0.1675, 0.6625, 0.6126], ["C", 0.3326, 0.9967, 0.6125], ["C", 0.1666, 0.166, 0.6138], ["C", 0.3342, 0.499, 0.6127], ["C", 0.4998, 0.8328, 0.6135], ["C", 0.4987, 0.3307, 0.6126], ["C", 0.6673, 0.6626, 0.6127], ["C", 0.8352, 0.998, 0.6127], ["C", 0.6692, 0.1664, 0.6123], ["C", 0.8323, 0.4947, 0.6111], ["C", 0.9995, 0.8302, 0.6119], ["C", 0.0014, 0.3309, 0.6112], ["Si", 0.1673, 0.6659, 0.5691], ["Si", 0.3334, 0.9994, 0.5691], ["Si", 0.1665, 0.1667, 0.5696], ["Si", 0.3334, 0.4999, 0.5694], ["Si", 0.4995, 0.8332, 0.5697], ["Si", 0.4995, 0.3328, 0.5693], ["Si", 0.6666, 0.6656, 0.5692], ["Si", 0.8339, 0.9998, 0.5692], ["Si", 0.6673, 0.1668, 0.5692], ["Si", 0.8327, 0.4985, 0.5685], ["Si", 0.9995, 0.8329, 0.5688], ["Si", 0.0003, 0.3328, 0.5686], ["C", 0.1667, 0.5, 0.5546], ["C", 0.3333, 0.8333, 0.5546], ["C", 0.1667, 1.0, 0.5546], ["C", 0.3333, 0.3333, 0.5546], ["C", 0.5, 0.6667, 0.5546], ["C", 0.5, 0.1667, 0.5546], ["C", 0.6667, 0.5, 0.5546], ["C", 0.8333, 0.8333, 0.5546], ["C", 0.6667, 1.0, 0.5546], ["C", 0.8333, 0.3333, 0.5546], ["C", 0.0, 0.6667, 0.5546], ["C", 0.0, 0.1667, 0.5546], ["Si", 0.1667, 0.5, 0.5114], ["Si", 0.3333, 0.8333, 0.5114], ["Si", 0.1667, 1.0, 0.5114], ["Si", 0.3333, 0.3333, 0.5114], ["Si", 0.5, 0.6667, 0.5114], ["Si", 0.5, 0.1667, 0.5114], ["Si", 0.6667, 0.5, 0.5114], ["Si", 0.8333, 0.8333, 0.5114], ["Si", 0.6667, 1.0, 0.5114], ["Si", 0.8333, 0.3333, 0.5114], ["Si", 0.0, 0.6667, 0.5114], ["Si", 0.0, 0.1667, 0.5114], ["C", 0.1667, 0.6667, 0.4969], ["C", 0.3333, 0.0, 0.4969], ["C", 0.1667, 0.1667, 0.4969], ["C", 0.3333, 0.5, 0.4969], ["C", 0.5, 0.8333, 0.4969], ["C", 0.5, 0.3333, 0.4969], ["C", 0.6667, 0.6667, 0.4969], ["C", 0.8333, 0.0, 0.4969], ["C", 0.6667, 0.1667, 0.4969], ["C", 0.8333, 0.5, 0.4969], ["C", 0.0, 0.8333, 0.4969], ["C", 0.0, 0.3333, 0.4969], ["Si", 0.1667, 0.6667, 0.4538], ["Si", 0.3333, 0.0, 0.4538], ["Si", 0.1667, 0.1667, 0.4538], ["Si", 0.3333, 0.5, 0.4538], ["Si", 0.5, 0.8333, 0.4538], ["Si", 0.5, 0.3333, 0.4538], ["Si", 0.6667, 0.6667, 0.4538], ["Si", 0.8333, 0.0, 0.4538], ["Si", 0.6667, 0.1667, 0.4538], ["Si", 0.8333, 0.5, 0.4538], ["Si", 0.0, 0.8333, 0.4538], ["Si", 0.0, 0.3333, 0.4538], ["C", 1.0, 0.5, 0.4395], ["C", 0.1667, 0.8333, 0.4395], ["C", 0.0, 0.0, 0.4395], ["C", 0.1667, 0.3333, 0.4395], ["C", 0.3333, 0.6667, 0.4395], ["C", 0.3333, 0.1667, 0.4395], ["C", 0.5, 0.5, 0.4395], ["C", 0.6667, 0.8333, 0.4395], ["C", 0.5, 1.0, 0.4395], ["C", 0.6667, 0.3333, 0.4395], ["C", 0.8333, 0.6667, 0.4395], ["C", 0.8333, 0.1667, 0.4395], ["Si", 1.0, 0.5, 0.3962], ["Si", 0.1667, 0.8333, 0.3962], ["Si", 0.0, 0.0, 0.3962], ["Si", 0.1667, 0.3333, 0.3962], ["Si", 0.3333, 0.6667, 0.3962], ["Si", 0.3333, 0.1667, 0.3962], ["Si", 0.5, 0.5, 0.3962], ["Si", 0.6667, 0.8333, 0.3962], ["Si", 0.5, 1.0, 0.3962], ["Si", 0.6667, 0.3333, 0.3962], ["Si", 0.8333, 0.6667, 0.3962], ["Si", 0.8333, 0.1667, 0.3962], ["C", 0.1667, 0.6667, 0.3818], ["C", 0.3333, 0.0, 0.3818], ["C", 0.1667, 0.1667, 0.3818], ["C", 0.3333, 0.5, 0.3818], ["C", 0.5, 0.8333, 0.3818], ["C", 0.5, 0.3333, 0.3818], ["C", 0.6667, 0.6667, 0.3818], ["C", 0.8333, 0.0, 0.3818], ["C", 0.6667, 0.1667, 0.3818], ["C", 0.8333, 0.5, 0.3818], ["C", 0.0, 0.8333, 0.3818], ["C", 0.0, 0.3333, 0.3818], ["H", 0.1667, 0.6667, 0.3574], ["H", 0.3333, 0.0, 0.3574], ["H", 0.1667, 0.1667, 0.3574], ["H", 0.3333, 0.5, 0.3574], ["H", 0.5, 0.8333, 0.3574], ["H", 0.5, 0.3333, 0.3574], ["H", 0.6667, 0.6667, 0.3574], ["H", 0.8333, 0.0, 0.3574], ["H", 0.6667, 0.1667, 0.3574], ["H", 0.8333, 0.5, 0.3574], ["H", 0.0, 0.8333, 0.3574], ["H", 0.0, 0.3333, 0.3574], ["Si", 0.9994, 0.5025, 0.0012], ["Si", 0.1659, 0.8366, 0.9998], ["Si", 0.0, 0.0022, 0.9996], ["Si", 0.1637, 0.3379, 0.9989], ["Si", 0.3304, 0.669, 0.0], ["Si", 0.3345, 0.167, 0.9999], ["Si", 0.4994, 0.5048, 0.9994], ["Si", 0.6647, 0.834, 0.9997], ["Si", 0.4997, 0.0023, 0.0001], ["Si", 0.6677, 0.3377, 0.0001], ["Si", 0.8314, 0.6689, 0.9998], ["Si", 0.8332, 0.1677, 0.9997], ["C", 0.1659, 0.6701, 0.0143], ["C", 0.3329, 0.0013, 0.0147], ["C", 0.1675, 0.1703, 0.0129], ["C", 0.3318, 0.5021, 0.0136], ["C", 0.4984, 0.8349, 0.014], ["C", 0.4994, 0.3362, 0.0135], ["C", 0.6658, 0.6688, 0.0146], ["C", 0.8329, 0.0005, 0.0137], ["C", 0.6673, 0.1699, 0.0138], ["C", 0.833, 0.5026, 0.0142], ["C", 0.9988, 0.8356, 0.0138], ["C", 0.9983, 0.335, 0.0147], ["Si", 0.1668, 0.6676, 0.0575], ["Si", 0.3331, 0.9999, 0.0576], ["Si", 0.1669, 0.1674, 0.057], ["Si", 0.333, 0.5002, 0.0572], ["Si", 0.4994, 0.8333, 0.0573], ["Si", 0.4997, 0.3337, 0.0572], ["Si", 0.6664, 0.667, 0.0574], ["Si", 0.8333, 0.9996, 0.0572], ["Si", 0.667, 0.1675, 0.0573], ["Si", 0.833, 0.5001, 0.0575], ["Si", 0.9995, 0.8337, 0.0573], ["Si", 0.9996, 0.3334, 0.0575], ["C", 0.1667, 0.5, 0.0718], ["C", 0.3333, 0.8333, 0.0718], ["C", 0.1667, 1.0, 0.0718], ["C", 0.3333, 0.3333, 0.0718], ["C", 0.5, 0.6667, 0.0718], ["C", 0.5, 0.1667, 0.0718], ["C", 0.6667, 0.5, 0.0718], ["C", 0.8333, 0.8333, 0.0718], ["C", 0.6667, 1.0, 0.0718], ["C", 0.8333, 0.3333, 0.0718], ["C", 0.0, 0.6667, 0.0718], ["C", 0.0, 0.1667, 0.0718], ["Si", 0.1667, 0.5, 0.1151], ["Si", 0.3333, 0.8333, 0.1151], ["Si", 0.1667, 1.0, 0.1151], ["Si", 0.3333, 0.3333, 0.1151], ["Si", 0.5, 0.6667, 0.1151], ["Si", 0.5, 0.1667, 0.1151], ["Si", 0.6667, 0.5, 0.1151], ["Si", 0.8333, 0.8333, 0.1151], ["Si", 0.6667, 1.0, 0.1151], ["Si", 0.8333, 0.3333, 0.1151], ["Si", 0.0, 0.6667, 0.1151], ["Si", 0.0, 0.1667, 0.1151], ["C", 0.1667, 0.6667, 0.1295], ["C", 0.3333, 0.0, 0.1295], ["C", 0.1667, 0.1667, 0.1295], ["C", 0.3333, 0.5, 0.1295], ["C", 0.5, 0.8333, 0.1295], ["C", 0.5, 0.3333, 0.1295], ["C", 0.6667, 0.6667, 0.1295], ["C", 0.8333, 0.0, 0.1295], ["C", 0.6667, 0.1667, 0.1295], ["C", 0.8333, 0.5, 0.1295], ["C", 0.0, 0.8333, 0.1295], ["C", 0.0, 0.3333, 0.1295], ["Si", 0.1667, 0.6667, 0.1727], ["Si", 0.3333, 0.0, 0.1727], ["Si", 0.1667, 0.1667, 0.1727], ["Si", 0.3333, 0.5, 0.1727], ["Si", 0.5, 0.8333, 0.1727], ["Si", 0.5, 0.3333, 0.1727], ["Si", 0.6667, 0.6667, 0.1727], ["Si", 0.8333, 0.0, 0.1727], ["Si", 0.6667, 0.1667, 0.1727], ["Si", 0.8333, 0.5, 0.1727], ["Si", 0.0, 0.8333, 0.1727], ["Si", 0.0, 0.3333, 0.1727], ["C", 1.0, 0.5, 0.1869], ["C", 0.1667, 0.8333, 0.1869], ["C", 0.0, 0.0, 0.1869], ["C", 0.1667, 0.3333, 0.1869], ["C", 0.3333, 0.6667, 0.1869], ["C", 0.3333, 0.1667, 0.1869], ["C", 0.5, 0.5, 0.1869], ["C", 0.6667, 0.8333, 0.1869], ["C", 0.5, 1.0, 0.1869], ["C", 0.6667, 0.3333, 0.1869], ["C", 0.8333, 0.6667, 0.1869], ["C", 0.8333, 0.1667, 0.1869], ["Si", 1.0, 0.5, 0.2302], ["Si", 0.1667, 0.8333, 0.2302], ["Si", 0.0, 0.0, 0.2302], ["Si", 0.1667, 0.3333, 0.2302], ["Si", 0.3333, 0.6667, 0.2302], ["Si", 0.3333, 0.1667, 0.2302], ["Si", 0.5, 0.5, 0.2302], ["Si", 0.6667, 0.8333, 0.2302], ["Si", 0.5, 1.0, 0.2302], ["Si", 0.6667, 0.3333, 0.2302], ["Si", 0.8333, 0.6667, 0.2302], ["Si", 0.8333, 0.1667, 0.2302], ["C", 0.1667, 0.6667, 0.2447], ["C", 0.3333, 0.0, 0.2447], ["C", 0.1667, 0.1667, 0.2447], ["C", 0.3333, 0.5, 0.2447], ["C", 0.5, 0.8333, 0.2447], ["C", 0.5, 0.3333, 0.2447], ["C", 0.6667, 0.6667, 0.2447], ["C", 0.8333, 0.0, 0.2447], ["C", 0.6667, 0.1667, 0.2447], ["C", 0.8333, 0.5, 0.2447], ["C", 0.0, 0.8333, 0.2447], ["C", 0.0, 0.3333, 0.2447], ["H", 0.1667, 0.6667, 0.2691], ["H", 0.3333, 0.0, 0.2691], ["H", 0.1667, 0.1667, 0.2691], ["H", 0.3333, 0.5, 0.2691], ["H", 0.5, 0.8333, 0.2691], ["H", 0.5, 0.3333, 0.2691], ["H", 0.6667, 0.6667, 0.2691], ["H", 0.8333, 0.0, 0.2691], ["H", 0.6667, 0.1667, 0.2691], ["H", 0.8333, 0.5, 0.2691], ["H", 0.0, 0.8333, 0.2691], ["H", 0.0, 0.3333, 0.2691], ["Hf", 0.677, 0.5276, 0.9326], ["Hf", 0.6664, 0.5303, 0.6963], ["O", 0.6798, 0.6826, 0.7824], ["O", 0.5845, 0.9147, 0.78], ["O", 0.6481, 0.1578, 0.9029], ["O", 0.0363, 0.8493, 0.783], ["O", 0.8436, 0.6394, 0.6629], ["Hf", 0.5575, 0.73, 0.7555], ["O", 0.6507, 0.8262, 0.9625], ["O", 0.9769, 0.3013, 0.7482], ["O", 0.8167, 0.5554, 0.8984], ["O", 0.5035, 0.0151, 0.963], ["O", 0.0127, 0.346, 0.9116], ["O", 0.9288, 0.1078, 0.7144], ["O", 0.7109, 0.1966, 0.7854], ["O", 0.6564, 0.3345, 0.6643], ["O", 0.6738, 0.8977, 0.728], ["O", 0.189, 0.4442, 0.799], ["Nb", 0.0907, 0.1751, 0.7511], ["Hf", 0.8478, 0.0073, 0.8551], ["O", 0.3512, 0.0306, 0.9026], ["Hf", 0.8052, 0.3663, 0.8186], ["Hf", 0.1876, 0.2873, 0.8232], ["O", 0.8681, 0.028, 0.8989], ["O", 0.9189, 0.0609, 0.7735], ["Hf", 0.1886, 0.9866, 0.6913], ["O", 0.3219, 0.6634, 0.9619], ["Hf", 0.1682, 0.9958, 0.9342], ["O", 0.1021, 0.5296, 0.7132], ["O", 0.1978, 0.3356, 0.7206], ["O", 0.4975, 0.8522, 0.9016], ["O", 0.8531, 0.8437, 0.8377], ["O", 0.1651, 0.3522, 0.6652], ["Nb", 0.2006, 0.9444, 0.8633], ["Nb", 0.961, 0.5916, 0.8714], ["O", 0.8138, 0.7416, 0.7125], ["O", 0.9466, 0.4937, 0.7868], ["O", 0.3084, 0.5305, 0.9137], ["Hf", 0.4991, 0.7101, 0.9325], ["Hf", 0.343, 0.5285, 0.6997], ["O", 0.3404, 0.1542, 0.9617], ["O", 0.5438, 0.3318, 0.7152], ["Hf", 0.8504, 0.7193, 0.8057], ["O", 0.9909, 0.4817, 0.6625], ["Hf", 0.7672, 0.0938, 0.7528], ["O", 0.0692, 0.8865, 0.8965], ["O", 0.3295, 0.3797, 0.8566], ["O", 0.0712, 0.7593, 0.8448], ["Nb", 0.1317, 0.5137, 0.9317], ["Nb", 0.545, 0.1728, 0.6973], ["Hf", 0.1192, 0.5139, 0.7649], ["O", 0.1103, 0.6309, 0.901], ["Nb", 0.2016, 0.8983, 0.7607], ["O", 0.1639, 0.8499, 0.9625], ["Hf", 0.9802, 0.1632, 0.9325], ["O", 0.1841, 0.1912, 0.9143], ["O", 0.538, 0.5917, 0.7192], ["O", 0.3668, 0.0281, 0.7836], ["O", 0.8412, 0.1615, 0.9627], ["O", 0.4962, 0.4979, 0.6652], ["O", 0.1086, 0.7935, 0.7194], ["O", 0.8552, 0.1763, 0.6635], ["O", 0.1259, 0.0339, 0.7318], ["O", 0.2098, 0.7385, 0.7698], ["O", 0.6616, 0.3444, 0.9617], ["O", 0.0145, 0.0143, 0.961], ["Hf", 0.9988, 0.309, 0.6954], ["O", 0.3291, 0.1498, 0.6647], ["O", 0.0095, 0.5098, 0.9635], ["O", 0.3455, 0.6184, 0.7433], ["O", 0.5119, 0.0302, 0.6642], ["O", 0.0079, 0.9845, 0.6657], ["O", 0.1492, 0.8151, 0.6632], ["O", 0.1477, 0.3436, 0.9616], ["O", 0.697, 0.1748, 0.7179], ["O", 0.5064, 0.5185, 0.9618], ["Hf", 0.52, 0.1689, 0.9351], ["Nb", 0.0031, 0.6252, 0.6941], ["O", 0.6733, 0.8273, 0.663], ["O", 0.6468, 0.9726, 0.8466], ["O", 0.3772, 0.9445, 0.8468], ["Nb", 0.5367, 0.0076, 0.8769], ["Hf", 0.8162, 0.9061, 0.6953], ["Hf", 0.3567, 0.3796, 0.8998], ["O", 0.9849, 0.1897, 0.8365], ["O", 0.9384, 0.4233, 0.8549], ["O", 0.5116, 0.3362, 0.9128], ["O", 0.7962, 0.5416, 0.8318], ["Hf", 0.5314, 0.0371, 0.8067], ["O", 0.3659, 0.0293, 0.717], ["O", 0.6192, 0.1969, 0.8391], ["O", 0.5787, 0.6107, 0.9072], ["O", 0.1853, 0.0821, 0.844], ["O", 0.2172, 0.2115, 0.7833], ["O", 0.8405, 0.5105, 0.7146], ["O", 0.3377, 0.655, 0.666], ["O", 0.821, 0.6604, 0.9627]]}, "definitions": "The barrier for holes is the channel's valence edge less the insulator's, and that for electrons is the insulator's conduction edge less the channel's. By our own rule, the glass's valence edge passes over one filled level for every 20 anions, which in oxides usually puts it 0.2 to 0.7 eV under the highest, and with nitrogen can put it further. Its conduction edge passes over up to as many empty levels that are spread over fewer than ten atoms.", "run_times": ["r²SCAN and HSE06 on the channel's crystal (8 atoms): 8 s on 16 vCPUs (Intel Xeon).", "melt, quench and vibrations of the glass with PET-MAD, 6 runs (104 atoms): 2,087 to 2,902 s each on 4 vCPUs (AMD EPYC).", "r²SCAN relaxation of the glass in the DFT code, 6 runs (104 atoms): 132 to 905 s each on 16 vCPUs (AMD EPYC, Intel Xeon).", "levels of the glass in the DFT code, once with HSE06 and twice with dielectric-dependent PBE0, 6 runs (104 atoms): 396 to 592 s each on 16 vCPUs (AMD EPYC, Intel Xeon).", "melt and quench of the insulator on the channel with PET-MAD, 10 runs (265 atoms): 1,234 to 2,702 s each on 16 vCPUs (AMD EPYC, Intel Xeon).", "r²SCAN relaxation of the stack in the DFT code, 10 runs (361 atoms): 233 to 558 s each on 16 vCPUs (AMD EPYC, Intel Xeon)."]}